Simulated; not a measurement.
{"material": "amorphous Zr₀.₉Er₀.₁O₁.₆₇N₀.₁₉ on GaN", "family": "amorphous insulators on GaN and silicon carbide", "design": {"channel": "GaN", "host": "Zr", "guest": "Er", "share": 0.1, "nitrogen": 0.1}, "what": "one cell of amorphous Zr₀.₉Er₀.₁O₁.₆₇N₀.₁₉", "formula": "Er4Zr31N6O59", "method": "Quenched from the melt with the learned potential PET-MAD, which also gave the vibrations, and relaxed with its cell in r²SCAN (our DFT code). The gap with vibrations is from one snapshot, so its difference from the gap at rest is noisy. A gap is at Γ. It passes over one filled level for every 20 anions, and up to as many empty ones that are spread over fewer than ten atoms. The optical permittivity is from r²SCAN in VASP.", "check_against_measurements": {"summary": "Barriers for holes were compared with 18 photoemission values from three groups, mostly of simple oxides on GaN. A change of insulator within one group's values was 0.63 eV off, against 1.03 eV for predicting no change, but among the metal oxides alone it was hardly better than predicting no change. Barriers for electrons failed the same check (1.6 eV off, no better than no change), and oxynitrides, the interface's own dipole and the other properties are unchecked.", "properties": {"barrier for holes": {"bar": "missed, with an error in a change of 0.63 eV, where 0.5 was allowed and predicting no change gives 1.03", "least_change_taken_as_resolved": "0.65 eV"}}, "failed": {"barrier for electrons": "an error in a change of 1.63 eV, against a bar of 0.50 and 1.60 for predicting no change"}}, "known_limit": "Against 12 measured cases on GaN and SiC, ten of this method's conduction edges were within about 0.8 eV, as often high as low. MgO's was about 3 eV too low, and that of an oxide of Al and Ti 1.5 eV too high. So a change in the barrier for electrons between insulators was no better than predicting none. Where our DFT code holds a lanthanide's 4f shell in the core, it uses pslibrary's PAW files with an added f projector. That projector was set by agreement with VASP, so a repeat in VASP isn't wholly independent.", "caveats": ["The learned potential treated Er as Y. DFT has Er with its 4f shell in the core, so the edges leave out any 4f levels.", "By our own rule, a cell is partly crystallised if its cations' strongest Bragg peak is over half a perfect crystal's. Glassy ones have 0.15 to 0.4 of it, and some lie between.", "The hybrid's gaps of these glasses can miss those of real films by about 2 eV either way. Silica's is 9.9 eV against a measured 8.9 (Afanas'ev and Stesmans, 2000), and MgO's barriers on GaN are 2.3 eV for holes and 0.1 for electrons, against a measured 1.2 and 2.8 (Supardan and colleagues, 2019)."], "quench_ps": 13.8, "partly_crystallised": false, "density_g_cm3": 5.789, "optical_permittivity_zz": 4.722, "gap_ev": {"r2scan": 3.693, "hse06": 4.622, "dielectric_dependent_pbe0": 5.051, "dielectric_dependent_pbe0_with_vibrations": 4.567}, "cations": {"Er": {"anions_around": 6.5, "median_bond_angstrom": 2.242}, "Zr": {"anions_around": 6.29, "median_bond_angstrom": 2.129}}, "largest_force_left_ev_angstrom": 0.016, "structure_from_learned_potential": {"lattice_angstrom": [[10.935, 0.0, 0.0], [0.0, 10.935, 0.0], [0.0, 0.0, 10.935]], "sites_fractional": [["O", 0.8703, 0.8495, 0.2247], ["Zr", 0.8916, 0.0312, 0.2469], ["Zr", 0.0877, 0.9688, 0.4937], ["Zr", 0.4124, 0.3698, 0.2338], ["O", 0.5139, 0.0288, 0.076], ["O", 0.2139, 0.8328, 0.7966], ["O", 0.2081, 0.4615, 0.7519], ["Zr", 0.5601, 0.5264, 0.6115], ["Zr", 0.2872, 0.4497, 0.5748], ["Zr", 0.5434, 0.9523, 0.4614], ["O", 0.8532, 0.2289, 0.787], ["O", 0.5648, 0.2806, 0.3274], ["Zr", 0.2673, 0.6466, 0.8119], ["Zr", 0.5959, 0.4006, 0.974], ["O", 0.8815, 0.2869, 0.5267], ["O", 0.9971, 0.7721, 0.0185], ["O", 0.0611, 0.2792, 0.9015], ["O", 0.4842, 0.4975, 0.1024], ["Zr", 0.36, 0.6426, 0.0978], ["N", 0.9853, 0.1598, 0.1201], ["Zr", 0.6701, 0.9816, 0.927], ["Er", 0.8338, 0.0887, 0.627], ["O", 0.4518, 0.3619, 0.6116], ["O", 0.5491, 0.8877, 0.8148], ["N", 0.7728, 0.0516, 0.0735], ["O", 0.6391, 0.4028, 0.7691], ["O", 0.4505, 0.3279, 0.8881], ["Zr", 0.059, 0.7926, 0.1934], ["O", 0.2963, 0.5378, 0.2501], ["Zr", 0.8182, 0.602, 0.3613], ["N", 0.2824, 0.2836, 0.1383], ["O", 0.4104, 0.0594, 0.3439], ["Zr", 0.0479, 0.5902, 0.6151], ["O", 0.1696, 0.8128, 0.4323], ["O", 0.2332, 0.6441, 0.6112], ["O", 0.9164, 0.0266, 0.435], ["O", 0.2201, 0.2705, 0.5988], ["Zr", 0.8317, 0.6636, 0.9832], ["O", 0.6095, 0.1444, 0.8632], ["O", 0.0549, 0.0253, 0.8755], ["N", 0.7146, 0.4834, 0.5132], ["O", 0.4755, 0.0905, 0.5906], ["Zr", 0.5239, 0.2347, 0.7331], ["O", 0.8546, 0.7466, 0.8139], ["O", 0.4399, 0.5913, 0.7534], ["O", 0.6782, 0.2315, 0.6004], ["Er", 0.3697, 0.9451, 0.735], ["O", 0.2225, 0.5674, 0.98], ["O", 0.3485, 0.1269, 0.8227], ["Er", 0.7931, 0.7854, 0.6214], ["O", 0.4379, 0.8319, 0.354], ["N", 0.272, 0.0397, 0.0961], ["Zr", 0.125, 0.4796, 0.2792], ["O", 0.4228, 0.5698, 0.4887], ["O", 0.6966, 0.9479, 0.5611], ["O", 0.8224, 0.4275, 0.3002], ["O", 0.9109, 0.6619, 0.5155], ["O", 0.6918, 0.803, 0.0014], ["O", 0.2441, 0.0211, 0.5917], ["Zr", 0.0609, 0.2755, 0.4867], ["O", 0.0324, 0.1281, 0.6143], ["O", 0.0472, 0.3079, 0.3024], ["O", 0.6456, 0.674, 0.6866], ["O", 0.3942, 0.7263, 0.9326], ["O", 0.3223, 0.3347, 0.3987], ["Zr", 0.3366, 0.1627, 0.4811], ["Zr", 0.3838, 0.1707, 0.0101], ["Zr", 0.6786, 0.8003, 0.2036], ["Zr", 0.0231, 0.8438, 0.8246], ["O", 0.6581, 0.5758, 0.9424], ["Zr", 0.1594, 0.1491, 0.198], ["Zr", 0.3344, 0.7384, 0.4714], ["O", 0.0719, 0.6499, 0.7981], ["Zr", 0.6428, 0.1446, 0.1764], ["O", 0.1648, 0.1302, 0.3973], ["Zr", 0.5624, 0.7067, 0.8522], ["O", 0.7765, 0.6407, 0.1714], ["O", 0.9671, 0.454, 0.7048], ["Zr", 0.8058, 0.3715, 0.6889], ["O", 0.2491, 0.7828, 0.1684], ["O", 0.7935, 0.1951, 0.2851], ["Zr", 0.3895, 0.9293, 0.1893], ["N", 0.114, 0.4661, 0.4797], ["O", 0.44, 0.8352, 0.5817], ["O", 0.0158, 0.6326, 0.2826], ["O", 0.4976, 0.7705, 0.1447], ["O", 0.0413, 0.4442, 0.1109], ["O", 0.6444, 0.9787, 0.2912], ["Zr", 0.7164, 0.3179, 0.4238], ["O", 0.5216, 0.2657, 0.1019], ["O", 0.8949, 0.5018, 0.9353], ["O", 0.9868, 0.8789, 0.6415], ["Zr", 0.9011, 0.3302, 0.1589], ["Zr", 0.9161, 0.1296, 0.9385], ["Er", 0.1575, 0.1702, 0.7642], ["O", 0.073, 0.966, 0.2579], ["O", 0.8229, 0.9935, 0.8235], ["O", 0.6904, 0.7319, 0.3809], ["O", 0.7476, 0.3101, 0.0546], ["Zr", 0.0705, 0.4619, 0.9059]]}, "structure_after_r2scan": {"lattice_angstrom": [[11.116, -0.021, 0.304], [-0.021, 11.11, 0.286], [0.304, 0.286, 10.526]], "sites_fractional": [["O", 0.8604, 0.8533, 0.2187], ["Zr", 0.8797, 0.0298, 0.2553], ["Zr", 0.0954, 0.9731, 0.4892], ["Zr", 0.4064, 0.3659, 0.224], ["O", 0.5152, 0.0221, 0.1051], ["O", 0.2066, 0.8307, 0.7918], ["O", 0.2046, 0.4712, 0.7385], ["Zr", 0.5615, 0.5271, 0.6103], ["Zr", 0.2902, 0.4472, 0.5603], ["Zr", 0.56, 0.9642, 0.4748], ["O", 0.8401, 0.2281, 0.7884], ["O", 0.5688, 0.2889, 0.3254], ["Zr", 0.2646, 0.6508, 0.8007], ["Zr", 0.5904, 0.4024, 0.9669], ["O", 0.8859, 0.2882, 0.5264], ["O", 0.9829, 0.7676, 0.0102], ["O", 0.0558, 0.2772, 0.8863], ["O", 0.4727, 0.4987, 0.0857], ["Zr", 0.3475, 0.6467, 0.0919], ["N", 0.9806, 0.1587, 0.1192], ["Zr", 0.6707, 0.977, 0.9299], ["Er", 0.8324, 0.0957, 0.6265], ["O", 0.4506, 0.3684, 0.6167], ["O", 0.5527, 0.8904, 0.8157], ["N", 0.771, 0.0589, 0.066], ["O", 0.6392, 0.4027, 0.7643], ["O", 0.4498, 0.3235, 0.8861], ["Zr", 0.0431, 0.7976, 0.1816], ["O", 0.2857, 0.5253, 0.2443], ["Zr", 0.8179, 0.6003, 0.3675], ["N", 0.2868, 0.271, 0.1338], ["O", 0.4228, 0.0529, 0.3564], ["Zr", 0.051, 0.5868, 0.6133], ["O", 0.2479, 0.8637, 0.396], ["O", 0.2315, 0.6542, 0.5874], ["O", 0.9212, 0.0337, 0.4431], ["O", 0.219, 0.2693, 0.6048], ["Zr", 0.8157, 0.6602, 0.9901], ["O", 0.5849, 0.1325, 0.8763], ["O", 0.0489, 0.0126, 0.8786], ["N", 0.7197, 0.4801, 0.5096], ["O", 0.475, 0.0939, 0.6009], ["Zr", 0.5219, 0.2328, 0.7313], ["O", 0.8469, 0.7438, 0.8112], ["O", 0.4416, 0.5943, 0.7519], ["O", 0.6776, 0.2292, 0.596], ["Er", 0.3688, 0.9423, 0.7557], ["O", 0.2211, 0.5667, 0.9706], ["O", 0.3445, 0.123, 0.8274], ["Er", 0.7991, 0.7871, 0.6083], ["O", 0.5023, 0.8303, 0.3585], ["N", 0.271, 0.0319, 0.1028], ["Zr", 0.1126, 0.4818, 0.2716], ["O", 0.4345, 0.5728, 0.4801], ["O", 0.7045, 0.9551, 0.5756], ["O", 0.8368, 0.4319, 0.2907], ["O", 0.9163, 0.6541, 0.5174], ["O", 0.6826, 0.8063, 0.0183], ["O", 0.2432, 0.0225, 0.6059], ["Zr", 0.0656, 0.272, 0.4895], ["O", 0.033, 0.1194, 0.6186], ["O", 0.0505, 0.3051, 0.3013], ["O", 0.6461, 0.6777, 0.6742], ["O", 0.3849, 0.7386, 0.9161], ["O", 0.3305, 0.33, 0.403], ["Zr", 0.3389, 0.1549, 0.4861], ["Zr", 0.3962, 0.1584, 0.013], ["Zr", 0.6604, 0.8054, 0.2266], ["Zr", 0.0189, 0.8376, 0.8205], ["O", 0.6588, 0.58, 0.9342], ["Zr", 0.1521, 0.1488, 0.1923], ["Zr", 0.3632, 0.7473, 0.4754], ["O", 0.0693, 0.647, 0.7972], ["Zr", 0.6441, 0.1506, 0.1751], ["O", 0.1735, 0.1316, 0.3949], ["Zr", 0.5597, 0.7107, 0.8435], ["O", 0.7481, 0.6461, 0.1887], ["O", 0.9555, 0.4609, 0.7232], ["Zr", 0.808, 0.3742, 0.6815], ["O", 0.227, 0.7727, 0.1598], ["O", 0.7932, 0.2016, 0.282], ["Zr", 0.3659, 0.918, 0.2126], ["N", 0.1133, 0.4616, 0.4778], ["O", 0.4413, 0.8449, 0.5953], ["O", 0.0064, 0.6343, 0.2727], ["O", 0.4692, 0.7653, 0.1513], ["O", 0.0608, 0.4266, 0.1002], ["O", 0.6749, 0.9924, 0.307], ["Zr", 0.7171, 0.318, 0.4153], ["O", 0.5201, 0.2648, 0.1005], ["O", 0.8947, 0.4984, 0.9808], ["O", 0.0008, 0.86, 0.6238], ["Zr", 0.8974, 0.3354, 0.1431], ["Zr", 0.9135, 0.1254, 0.9349], ["Er", 0.1601, 0.1536, 0.7682], ["O", 0.0619, 0.958, 0.2699], ["O", 0.8234, 0.9923, 0.8169], ["O", 0.7135, 0.7427, 0.4098], ["O", 0.7383, 0.3124, 0.0538], ["Zr", 0.0694, 0.459, 0.9024]]}, "run_times": ["r²SCAN and HSE06 on the channel's crystal in our DFT code (4 atoms): 11 s on 16 vCPUs (Intel Xeon).", "melt, quench and vibrations of the glass with PET-MAD, 6 runs (100 atoms): 1,784 to 2,529 s each on 4 vCPUs (AMD EPYC).", "r²SCAN relaxation of the glass in our DFT code, 6 runs (100 atoms): 247 to 504 s each on 16 vCPUs (AMD EPYC, Intel Xeon).", "levels of the glass in our DFT code, once with HSE06 and twice with dielectric-dependent PBE0, 6 runs (100 atoms): 262 to 524 s each on 16 vCPUs (AMD EPYC, Intel Xeon).", "melt and quench of the insulator on the channel with PET-MAD, 10 runs (285 atoms): 792 to 3,002 s each on 16 vCPUs (AMD EPYC, Intel Xeon).", "r²SCAN relaxation of the stack in our DFT code, 10 runs (375 atoms): 328 to 836 s each on 16 vCPUs (AMD EPYC, Intel Xeon)."]}